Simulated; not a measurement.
{"formula": "AcHBr2", "space_group": "P6_3/mmc", "property": "refractive index and optical absorption", "method": {"name": "r²SCAN+rVV10 by independent particles, moved to HSE06's gap, without excitons, local fields, phonons or spin–orbit coupling", "program": "dft", "known_error": "In our tests on 54 crystals with direct gaps over 1.2 eV, it missed the refractive index measured below the gap by 3% on average, while Abbe numbers were about a quarter too high, and absorption near the edge was often only half the measured."}, "notes": ["Local fields would lower the index and the absorption most for light polarised perpendicular to its layers. In our tests on four layered semiconductors, that index less the one within the layers was 0.2 to 0.6 too high, so a large birefringence may be half the real one, and a small one many times too small or of the wrong sign.", "The onsets rest on HSE06's gap, which is too narrow in such halides, and leave out excitons, which lower a real edge and so take back part of that error. In our tests on five, that gap lay from 1.5 eV under the measured edge of absorption to 0.3 above it.", "The remaining notes are on the crystal's structure and ground state.", "The gap of a halide in r²SCAN+rVV10 is typically 25 to 35% too narrow, by our tests."], "structure": {"cell": {"a": 4.277, "c": 14.003}, "sites": [["Ac", "2b", 0, 0, 0.25], ["H", "2c", "1/3", "2/3", 0.25], ["Br", "4f", "1/3", "2/3", 0.6082]], "relaxed_in": "r²SCAN+rVV10", "starting_structure": "a guess, made by putting other elements into another crystal's structure, and relaxing or resizing it with learned potentials"}, "values": {"refractive_index_at_long_wavelengths": 1.96, "electronic_permittivity": 3.85, "refractive_index_at_589_nm": 2.01, "refractive_index_at_589_nm_by_polarisation": {"across c": 2.03, "along c": 1.95}, "birefringence_at_long_wavelengths": 0.072, "birefringence_at_589_nm": 0.081, "abbe_number": 30, "onset_of_direct_absorption_at_1_per_μm_eV": 5.51, "onset_above_band_gap_eV": 0.2, "onset_of_direct_absorption_at_10_per_μm_eV": 5.66, "direct_absorption_at_589_nm_per_μm": 0, "efficiency_of_an_ideal_solar_cell_0.5_μm_thick_by_direct_absorption_percent": 0.0}, "ground_state": {"method": "r²SCAN+rVV10", "program": "dft", "energy_above_hull_meV_per_atom": 0, "magnetic_order": "none"}, "notes_on_the_results": {"notes": ["Every transition is moved up by 0.57 eV, which makes the least direct gap 5.31 eV, as in HSE06. That is also its band gap.", "The transition across r²SCAN+rVV10's least direct gap, at Γ, is forbidden or nearly so: its Kane energy 2|p|²/m is under 0.01 eV. The first transition at that point whose mean Kane energy is 1 eV or more lies 0.52 eV higher.", "Some polarisation reaches 1 per μm at 5.48 eV, and at 5.86 eV all of them do, a spread of 0.38 eV. By axis, it is first reached at 5.48 eV across c and 5.86 eV along c.", "Up to 12 eV, the mean ε₂, smoothed by 0.1 eV, has peaks of 6.6 at 6.4 eV, 7.5 at 7.8 eV and 6.7 at 8.8 eV."]}, "run_times": {"this_property": ["HSE06 single point with band energies (8 atoms, 50 k-points, bands at 4 k-points): 20 s on 16 vCPUs (Intel Xeon).", "r²SCAN+rVV10 single point with independent-particle optics, 2 runs (8 atoms, 98 k-points): 16 s (1 k-point for the optics, 47 empty bands) and 3.1 min (64 empty bands, k·p interpolation between the k-points) on 4 vCPUs (Intel Xeon).", "Together these used 19 vCPU-minutes."]}}